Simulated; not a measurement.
{"formula": "VSbO2", "space_group": "C2/m", "property": "magnetic ordering temperature, exchange couplings and magnons", "method": {"name": "r²SCAN linear response, with a classical Monte Carlo", "program": "The DFT code and UppASD 6.0.2"}, "notes": ["These values belong to the calculated collinear order, which may well not be the real one, and another order would have others.", "The spins are turned slightly, with all the electrons free to relax, and the energy is mapped on E = −Σ J e·e over pairs of unit vectors, so a positive J favours parallel spins.", "The response leaves out the U with which the crystal was relaxed.", "The Curie–Weiss temperature is much rougher than an ordering temperature, and can have the wrong sign where couplings compete.", "A coupling's neighbours are the number of such pairs that an atom of its first site has, on average.", "The values leave out spin–orbit coupling.", "The remaining notes are on the crystal's structure and ground state.", "r²SCAN+U can choose the wrong magnetic order, or give one to a crystal that really has none.", "With a U, an order of the d orbitals can distort a crystal far more than it really does."], "caution": "Some of these results are doubtful; see the notes after them.", "structure": {"cell": {"a": 5.568, "b": 3.063, "c": 6.753, "beta": 106.02}, "sites": [["V", "2a", 0, 0, 0], ["Sb", "2d", 0, 0.5, 0.5], ["O", "4i", 0.3868, 0, 0.1541]], "relaxed_in": "r²SCAN+U (U = 1 eV on V)", "starting_structure": "a calculated one from the Alexandria database"}, "values": {"curie_temperature_K": 67, "mean_field_temperature_K": 106, "curie_weiss_temperature_K": 106, "model_keeps_the_order": true, "magnon_bandwidth_meV": 44, "mean_spins_with_what_they_induce_μB": {"V": 2.14}, "chief_couplings": [{"pair": "V–V", "distance_Å": 3.06, "neighbours": 2, "J_meV": 9.9}, {"pair": "V–V", "distance_Å": 3.18, "neighbours": 4, "J_meV": -0.42}, {"pair": "V–V", "distance_Å": 6.13, "neighbours": 2, "J_meV": 0.7}, {"pair": "V–V", "distance_Å": 6.73, "neighbours": 4, "J_meV": 0.5}, {"pair": "V–V", "distance_Å": 6.75, "neighbours": 2, "J_meV": 0.6}, {"pair": "V–V", "distance_Å": 7.42, "neighbours": 4, "J_meV": 0.37}]}, "ground_state": {"method": "r²SCAN+U", "program": "dft", "energy_above_hull_meV_per_atom": 183, "magnetic_order": "ferromagnetic", "kind_of_order_is_decided_in_this_method": false}, "notes_on_the_results": {"notes": ["An oxide or a halide without a gap is often a false metal, whose couplings can be far from the real crystal's.", "In this calculation it is a metal.", "All of one atom's couplings add up to: V +27.3 meV. The model fades them out between 12 and 24 Å, and each sum is of the faded ones, though the chief couplings are given whole.", "In the model this order is stable against every small turn, so no spiral, canting or other order lies lower.", "The magnons are from linear spin-wave theory without anisotropy, and the stiffness D of ħω = Dq² is 130 meV Å², the geometric mean of three principal values that run from 88 to 160. That is an exchange stiffness A of 2.0 pJ/m. But the long waves depend too much on distant couplings for that to be given as a value. The higher magnons would be broadened by the electrons' spin flips.", "The response is on a k-mesh of 1,701 points, with a smearing of 0.1 eV.", "A metal's distant couplings converge slowly. In our test on 142 metals of up to 16 atoms, by the force theorem, a k-mesh 1.5 times as fine, with the couplings faded out by 36 Å, changed the mean-field temperature by a median 1%. It changed those stiffnesses and magnon speeds that we would give as values by a median 3%, and one in ten by over 14%, and it reversed the order's stability against small turns in 9 of the metals.", "The remaining notes are on the crystal's structure and ground state.", "The crystal's relaxation began in space group R-3m with 4 atoms in the primitive cell, and didn't keep that symmetry.", "The magnetic order is undecided, since the lowest states are too close to rank with confidence.", "The crystal comes out as a metal with its U, which suits insulators: a U favours moments, and an order of charges or orbitals that would open a gap can be missed."]}, "run_times": {"this_property": ["r²SCAN single point (4 atoms, 288 k-points, spin-polarised, light settings): 12 s on 4 vCPUs (AMD EPYC).", "r²SCAN single point with exchange couplings (4 atoms, 1,701 k-points, spin-polarised): 8.3 min on 4 vCPUs (Intel Xeon).", "UppASD, classical Heisenberg Monte Carlo temperature scan with the model's ground state and spin waves (1 spin and 521 couplings per cell, supercells of some thousands of spins): 5.2 min on 2 vCPUs (Intel Xeon).", "Together these used 44 vCPU-minutes."]}}